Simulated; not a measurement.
{"film": "amorphous In–Zn oxide (In:Zn = 1:5)", "defect": "one H in an oxygen vacancy", "series": "Single H atoms in oxygen vacancies in amorphous In–Zn oxide (In:Zn = 1:5), from site to site", "method": "Plane-wave PAW DFT in our DFT code, at the one k-point (¼, ¼, ¼) and at the film's own fixed lattice. r²SCAN found the structures, with the middle of a smooth cutoff at 330 eV in the searches and then at 540 eV. HSE06, DD-PBE0 and HISS are single points at those structures, at 510 eV. DD-PBE0 has 1/ε∞ = 0.253 of exact exchange, by the film's calculated ε∞, and HISS is a double range-separated hybrid. An even number of electrons was relaxed without spin, and then tested for a lower magnetic state in r²SCAN, but in the hybrids only at saddles with a narrow gap. \"HSE06, relaxed\" is no single point, but has each structure converged again in HSE06. At each charge DFT relaxed starting structures about the site, and for a full shell that stayed there a learned potential proposed more. The lowest form at the site was taken, which needn't be the lowest in the cell. Where hops were searched, it then settled, step by step, into any lower minimum that it reaches with its electrons kept, either over less than 0.2 eV or, if that minimum is no hop away, by a way no higher than its lowest hop. Values are for the settled form unless they say otherwise. Only forms with the H on metal were searched, and a hydroxyl beside trapped electrons may lie lower. Further electrons count as the defect's if a metal within 4.2 Å of the H has a good share of them, so their trap may be a new bond beside it. Some starts at −1 moved metals or an O by 1 to 3 Å to make room for one, and how fast such a form arises is unknown. The learned potential followed up only the first round of those starts, and only where that gave a new or lower form. A formation energy has the Fermi level at the conduction edge, counts O from ½O₂ and H from ½H₂ at rest, and has Kumagai and Oba's correction for a charge's images. A level (q/q′) is the Fermi level at which those charges tie. Levels are counted from the same method's conduction edge in the perfect cell, with its atoms at rest, so a negative one is in the gap and a positive one in the band. That edge is at Γ, from a 2×2×2 mesh. Electrons that spread over more than a quarter of the atoms are the band's, and give no value. Atoms' shares and charges, lengths and harmonic wavenumbers are r²SCAN's. A free energy adds the ideal gas and three modes for each atom that comes or goes, and no other change in the film's vibrations or edges. To see whether the glass itself had relaxed, each full shell's form was undone, with any missing O put back in the best of up to 25 holes. A form one hop away wasn't, and may include such a gain. It's the end of one of the lowest few hops, and others may end lower. In, Ga and Zn count as bonded to O within 2.65, 2.35 and 2.5 Å, and to H within 2.45, 2.2 and 2.25. A bond to O is broken or made if it passes that by 0.15 Å on both sides. Coordinates are in Å from the O, the vacant site, the H or the middle of two H.", "film's_making": "The film is modelled by 6 cubic, periodic and stoichiometric cells of 150 atoms, with no surface and no hydrogen of their own. A learned potential cooled each from a melt, at 30 K/ps from 1,900 to 700 K, at no pressure. Most compositions were cooled more slowly, but those like this one then tend to crystallise. 2 more of this film's cells were dropped for beginning to crystallise. r²SCAN relaxed the cells to zero pressure, though a cube keeps a shear stress of about 1 GPa, and aged them: it put a vacancy (neutral, and +2) or a proton at each O, or a hydride beside each metal atom, relaxed, undid that and relaxed again, and kept any form that was over 0.04 eV lower with no O–O or metal–metal bond. A wider search can still find lower ones. A sputtered or ALD film isn't made so, and its structure may differ.", "known_errors": "At 34 sites r²SCAN's search was repeated with twice the effort and another seed. Of their 60 forms, 49 kept their energy within 0.05 eV. Seven came out lower, by up to 0.4 eV (about 30% of r²SCAN's gap), and four higher, by up to 0.75. Forms in five compositions were relaxed again in cells eight times as large, in r²SCAN at the lower cutoff and with no new search. Some bare vacancies then gave their electrons to the band, and fell by 0.4 to 1.5 eV (30% of r²SCAN's gap or more), so the small cell can hold forms that a film wouldn't. They were all three neutral ones whose filled level lay within 0.3 eV of the conduction edge, three of 13 from there to 0.7, and seven of nine at +1 within 0.6, but none of 13 deeper forms. With electrons kept at the defect, 39 levels moved by 0.05 eV (root mean square; 4% of that gap), and 81 formation energies by 0.06, but 20 others, in which more than five atoms move over 0.5 Å, by 0.18 (15%). At the same structures, 16 r²SCAN levels differed in VASP by 0.04 eV, and 40 formation energies by 0.07 (root mean squares; 3 and 5% of the gap). From each method's conduction edge, 29 levels lay on average 0.57 eV higher in r²SCAN than in the RPA with G₀W₀'s edge, and 0.40 higher in HSE06 (19 and 14% of G₀W₀'s gap). DD-PBE0's and HISS's differed from the RPA's by 2 and 5% of it (root mean squares), though their gaps are 17% wider. Those tests were made before starts that rearrange the film were added at −1. With about twice the starts, that form's energy then stayed within 0.05 eV at 11 of 16 sites, fell at two, by up to 0.7 eV (about half of r²SCAN's gap), and rose at three, by up to 0.5. In cells eight times as large, 20 forms with two electrons trapped beside one H were relaxed again too. Five of the nine whose filled level lay over r²SCAN's conduction edge or within 0.3 eV of it gave them to the band, but none of 11 deeper ones. With their electrons kept, their levels moved by 0.05 eV (root mean square; 3% of r²SCAN's gap). ", "lab_check": "We found no measured thermodynamic level or formation energy of this defect in an amorphous film, so those and their trends with composition are unchecked. In crystalline ZnO, r²SCAN makes H on an O site a shallow donor, as is observed. Five of hydrogen's harmonic wavenumbers in crystalline ZnO and In₂O₃ were 5.3% from measured ones in r²SCAN (root mean square, with the stretches' anharmonicity taken out), which just misses our bar of 5%. This defect's two were 8% low and 5% high. HSE06's gap of amorphous InGaZnO₄ is 21% under measured ones, and DD-PBE0's and HISS's are 8 to 9% over.", "cell": {"atoms": "In12 Zn60 O78", "side_Å": 12.18, "film's_density_g/cm³": 5.92}, "site": "cell 5, site 98 (Zn4), an O that was chosen at random, apart from its cell's others", "that_O_in_the_perfect_film": {"its_metals_(and_how_many_O_each_has)": "Zn at 1.94 Å (4 O), Zn at 1.96 Å (4 O), Zn at 1.96 Å (4 O), Zn at 2.03 Å (5 O)", "Bader_charge_e": -1.28, "electron's_potential_energy_over_the_mean_at_O_eV": -0.13, "atoms_within_3.5_Å_xyz": "O 0.00 0.00 0.00; Zn -0.67 1.47 1.06; Zn 1.95 -0.12 0.09; Zn -0.49 0.96 -1.64; Zn -0.49 -1.95 0.32; O 1.78 -2.14 0.21; O -0.91 2.67 -0.62; O 2.33 -0.38 -1.97; O -2.02 0.04 -2.35; O -0.39 -2.47 -1.85; Zn -3.05 -0.73 -0.82; O 0.65 2.18 2.34; O -2.50 -2.21 0.35; O -2.41 1.33 1.93; O -0.30 -2.63 2.23"}, "cell's_gap_eV": {"HSE06": 2.18, "DD-PBE0": 2.9, "HISS": 3.08, "HSE06, relaxed": 2.22}, "calculated_static_permittivity_in_the_correction": 12.1, "charges": [{"charge": "+1", "starting_structures": "27", "hydrogen_is": "H on metal", "hydrogen": [{"nearest_O_Å": 2.66, "its_metals": "Zn at 1.77 Å (3 O), Zn at 1.79 Å (3 O), Zn at 1.89 Å (3 O)", "Bader_charge_e": -0.47}], "from_the_chosen_site_Å": 0.44, "film's_change": {"furthest_move": "Zn by 0.54 Å", "move_over_0.5_Å": "1 Zn"}, "H's_wavenumbers_cm⁻¹": [1290, 896, 662], "of_which_the_images'_correction_in_r²SCAN_eV": 0.13, "a_lower_form_one_hop_away": {"hop": "H moves among the metals", "barrier_in_r²SCAN_eV": 1.57}, "to_add_for_a_free_energy_eV": {"for its O, against 0.2 bar of O₂": {"100 °C": -0.4}, "for its H, against 0.05 bar of H₂": {"100 °C": 0.29, "250 °C": 0.41}, "note": "Those two gases can't be in equilibrium together. In H₂, water sets a far lower potential for O, which wasn't calculated."}}, {"charge": "0", "starting_structures": "4, of which 4 gave electrons to the conduction band"}, {"charge": "−1", "starting_structures": "67, of which 41 gave electrons to the conduction band and 4 went to another place or bonding", "hydrogen_is": "H on metal", "hydrogen": [{"nearest_O_Å": 2.591, "its_metals": "Zn at 1.67 Å (3 O), Zn at 1.70 Å (4 O)", "Bader_charge_e": -0.46}], "trapped_electrons": {"of_the_highest_filled_level": "Zn with 3 O has 17% (and gains 0.47 e), Zn with 3 O has 16% (and gains 0.48 e)", "closest_of_those_metals": "Zn–Zn at 2.53 Å, against 3.18 in the perfect film"}, "from_the_chosen_site_Å": 1.27, "film's_change": {"furthest_move": "Zn by 0.54 Å", "move_over_0.5_Å": "1 Zn"}, "atoms_within_3.5_Å_xyz": "H 0.00 0.00 0.00; Zn 0.25 1.64 0.21; Zn 0.36 -1.62 -0.37; O -1.67 -1.93 -0.45; O -1.52 1.76 1.17; Zn -2.08 -0.34 -1.58; Zn 0.66 1.46 -2.32; O 0.62 -2.34 1.49; Zn 2.70 0.66 -1.06; O 2.55 -1.47 -0.60; Zn -1.74 0.55 2.64; O -0.97 0.54 -3.04; O 1.52 2.49 1.50; O -0.13 3.02 -1.30; O 0.49 -2.06 -2.60; Zn 0.95 -1.09 3.03", "H's_wavenumbers_cm⁻¹": [1680, 659, 336], "trapped_electrons'_Kohn–Sham_level_eV": {"r²SCAN": 0.49, "HSE06": 0.05, "DD-PBE0": -0.6, "HISS": -0.32, "HSE06, relaxed": -0.09}, "of_which_the_images'_correction_in_r²SCAN_eV": 0.1, "to_add_for_a_free_energy_eV": {"for its O, against 0.2 bar of O₂": {"100 °C": -0.4}, "for its H, against 0.05 bar of H₂": {"100 °C": 0.27}, "note": "Those two gases can't be in equilibrium together. In H₂, water sets a far lower potential for O, which wasn't calculated."}}], "stable_charge_at_the_conduction_edge,_before_any_hop": {"r²SCAN": "+1", "HSE06": "+1", "DD-PBE0": "+1", "HISS": "+1", "HSE06, relaxed": "+1"}, "those_methods_agree_on_it": true, "formation_energy_of_this_site's_vacancy_with_no_H,_before_any_settling_elsewhere,_by_charge_eV": {"+2": {"r²SCAN": 3.54, "HSE06": 3.88, "DD-PBE0": 4.53, "HISS": 5.0, "HSE06, relaxed": 3.92}, "0": {"r²SCAN": 3.72, "HSE06": 3.56, "DD-PBE0": 3.57, "HISS": 4.04, "HSE06, relaxed": 3.55}}, "energy_of_filling_it_from_H₂,_for_each_H,_with_electrons_at_the_conduction_edge_eV": {"from charge 0 to +1": {"r²SCAN": -0.59, "HSE06": -0.36, "DD-PBE0": -0.05, "HISS": -0.19, "HSE06, relaxed": -0.33}, "from charge +2 to +1": {"r²SCAN": -0.42, "HSE06": -0.68, "DD-PBE0": -1.0, "HISS": -1.16, "HSE06, relaxed": -0.7}}, "notes": ["At charge −1, in r²SCAN, HSE06 and relaxed HSE06, the highest filled level lies over the conduction edge or within 0.3 eV of it, so in a larger cell the band may take its electrons."], "note_on_the_runs": "A run of rough relaxations has up to four, with the time of all and the steps of the longest.", "run_times": ["rough r²SCAN relaxations of a search, in our DFT code, 14 runs (150 atoms): 38 to 245 s each on 8 vCPUs (AMD EPYC).", "relaxations with a learned potential, and not DFT, 2 runs (150 atoms): 5 s each on one shared H100.", "rough r²SCAN relaxations of a search, in our DFT code, 19 runs (150 atoms): 63 to 1,448 s each on 4 vCPUs (AMD EPYC, Intel Xeon).", "r²SCAN relaxation and single point, in our DFT code, 3 runs (150 atoms): 120 to 143 s each on 8 vCPUs (AMD EPYC).", "single points in HSE06, DD-PBE0, HISS, with the search for lower states, in our DFT code (150 atoms): 496 s on 16 vCPUs (AMD EPYC).", "HSE06 relaxation and single point, in our DFT code (150 atoms): 383 s on 16 vCPUs (Intel Xeon).", "r²SCAN force constants by finite differences, in our DFT code, 3 runs (150 atoms): 130 to 327 s each on 8 vCPUs (AMD EPYC, Intel Xeon).", "single points in HSE06, DD-PBE0, HISS, with the search for lower states, in our DFT code (150 atoms): 39 s on one H100.", "HSE06 relaxation and single point, in our DFT code (150 atoms): 32 s on one H100.", "the molecule O₂ in each method, in our DFT code (2 atoms): 44 s on one H200.", "the molecule H₂ in each method, in our DFT code (2 atoms): 64 s on one H200.", "single points in HSE06, DD-PBE0, HISS, with the search for lower states, in our DFT code (150 atoms): 31 s on one H200.", "HSE06 relaxation and single point, in our DFT code (150 atoms): 16 s on one H200.", "single points in r²SCAN, HSE06, DD-PBE0, HISS, with the search for lower states, in our DFT code (150 atoms): 86 s on one H200.", "single points in HSE06, with the search for lower states, in our DFT code (150 atoms): 28 s on one H200."]}